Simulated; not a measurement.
{"formula": "KLiCN2", "space_group": "P2/c", "property": "orbital make-up of the electronic states", "method": {"name": "r²SCAN, with Löwdin's projections of the states", "program": "our DFT code", "known_error": "In our tests on 61 crystals, our DFT code and VASP agreed within 0.05 eV on a centre and 1 point on a share nine times in ten, but another choice of orbitals often changes a share by 10 to 60% of itself, and typically moves a centre by 0.1 eV, or by 0.3 for an early metal's d and 0.7 for a metal's p."}, "notes": ["Our DFT code projects the states on free atoms' orbitals, made orthogonal by Löwdin's method, and our own script averages over energy, so counts and shares are approximate.", "A shell's centre is the mean energy of the middle 80% of its filled states, over all its element's atoms, and its marks are the means around their 10% and 90% points. Its count includes its share of the bonds, so a formally empty shell has one too.", "What a shell has below the lowest energy that is counted, as in the 2s bands of N, O and F, is left out, so its count can be short.", "Energies are from the valence-band top, and states are counted down to −12 eV, or −17 for K 3p. A shell may have gaps between its marks, so its centre is a mean and needn't be a level. Weight in a distant band can pull a mark far out, and the centre too.", "The shares of the highest filled and the lowest empty state are means over any states that are degenerate with them. Those within 0.3 eV can differ, since a flatter band nearby can outweigh that state.", "The remaining notes are on the crystal's structure and ground state.", "The gap in r²SCAN is typically 20 to 30% too narrow, by our tests."], "caution": "Some of these results are doubtful; see the notes after them.", "structure": {"cell": {"a": 5.657, "b": 4.207, "c": 5.969, "beta": 105}, "sites": [["K", "2e", 0, 0.2394, 0.25], ["Li", "2f", 0.5, 0.9849, 0.25], ["C", "2b", 0.5, 0.5, 0], ["N", "4g", 0.3422, 0.29, 0.9663]], "relaxed_in": "r²SCAN", "starting_structure": "a calculated one from the Alexandria database"}, "values": {"filled_shells": {"K 3p": {"electrons_per_atom": 6.0, "centre_eV": -13.44, "lower_mark_eV": -13.6, "upper_mark_eV": -13.3}, "C 2p": {"electrons_per_atom": 2.0, "centre_eV": -4.83, "lower_mark_eV": -5.8, "upper_mark_eV": -3.8}, "N 2p": {"electrons_per_atom": 4.1, "centre_eV": -2.95, "lower_mark_eV": -5.7, "upper_mark_eV": -0.6}}, "shares_within_0.3_eV_of_the_valence_band_top_percent": {"N 2p": 96, "the rest": 3}, "shares_within_0.3_eV_of_the_conduction_band_bottom_percent": {"C 2p": 9, "N 2p": 5, "the rest": 86}, "shares_of_the_highest_filled_state_percent": {"N 2p": 97, "the rest": 3}, "shares_of_the_lowest_empty_state_percent": {"N 2p": 1, "the rest": 99}}, "ground_state": {"method": "r²SCAN", "program": "our DFT code", "energy_above_hull_meV_per_atom": 49, "magnetic_order": "none"}, "notes_on_the_results": {"notes": ["The highest energy at which K 3p holds most of the states is −13.24 eV, and the next band begins 7.30 eV above that.", "The rest of the states lies in shells that aren't named, such as most elements' outer s, or in no orbital, as between the atoms. At the conduction-band bottom it is so large that the named shells are a poor description. Most metals' empty p shells aren't projected on, so their neighbours' counts and shares take in part of that weight."]}, "run_times": {"this_property": ["Our DFT code, r²SCAN single point with density of states (10 atoms, 150 k-points, 1,300-point k-mesh for the density of states): 17 s on 16 vCPUs (Intel Xeon)."]}}